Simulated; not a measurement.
{"formula": "K6Si2O7", "space_group": "P2_1/c", "property": "point defect", "of": {"defect": "interstitial H"}, "method": {"name": "DD-RSH-CAM supercell at one k-point, with the atoms held where r²SCAN left them after a search in PBEsol, and corrected for its size", "program": "VASP 6.6.1, with our DFT code for the band gap and the permittivities, and pydefect 0.10.1 for the correction", "known_error": "Hydrogen's levels were 0.13 eV from measured ones on average in eight semiconductors, though in wide gaps it came out deep where a shallow state is also seen."}, "notes": ["Charges from +1 to −1 were calculated, in a supercell of 60 atoms whose images lie 10.9 Å apart. There, at one mean-value k-point, away from Γ, VASP relaxed eleven defect structures with PBEsol, and then, with r²SCAN, the best at each charge that the defect held. A relaxation stops, often at its first step in the second functional, once it is predicted to gain under 4 meV more in the first or 8 meV in the second, and that gain is counted. One that runs out of steps may have up to 50 meV left. The size correction (after Kumagai and Oba) uses a static permittivity of 6.3 to 7.8 by axis.", "Only its likeliest places were calculated, so a lower one may have been missed. Only the nearest neighbours are listed, so longer bonds may be left out.", "In our tests on nine oxides of Zn, Cd or main-group metals, DD-RSH-CAM's gap was always wider than the measured one, by 0.7 eV on average. So this gap may be too wide, and levels may lie nearer one edge or both than is given.", "The remaining notes are on the crystal's structure and ground state.", "The gap in r²SCAN is typically 20 to 30% too narrow, by our tests."], "values": {"host_band_gap_eV": 7.94, "stable_charges": [1, -1], "transition_levels": [{"charges": "+1/-1", "above_valence_band_eV": 5.39, "below_conduction_band_eV": 2.54}]}, "structure": {"cell": {"a": 6.436, "b": 8.87, "c": 10.855, "beta": 124.88}, "sites": [["K", "4e", 0.1028, 0.2179, 0.2224], ["K", "4e", 0.2931, 0.5262, 0.0454], ["K", "4e", 0.4708, 0.149, 0.0857], ["Si", "4e", 0.174, 0.636, 0.6263], ["O", "2a", 0, 0, 0], ["O", "4e", 0.0054, 0.2147, 0.4346], ["O", "4e", 0.2391, 0.5818, 0.7878], ["O", "4e", 0.4279, 0.6589, 0.6287]], "relaxed_in": "r²SCAN", "starting_structure": "a measured one from the Crystallography Open Database"}, "ground_state": {"method": "r²SCAN", "program": "our DFT code", "energy_above_hull_meV_per_atom": 0, "magnetic_order": "none"}, "notes_on_the_results": {"notes": ["VASP then ran DD-RSH-CAM on three of the defect's structures and on the perfect cell, with the atoms held. Those are the states that were stable in r²SCAN or might become so, and the hybrid hasn't tested any other charge. The valence-band top is the perfect cell's highest level, moved by r²SCAN's step from its k-point to the true top, and the gap of 7.9 eV is DD-RSH-CAM's by our DFT code. DD-RSH-CAM's share of exact exchange falls from 100% at short range to 41% at long range, which is the inverse of the crystal's electronic permittivity, and is half way between at 0.4 Å.", "As the Fermi level rises through the gap, the defect's charge goes from +1 to −1. (+1/−1) lies 5.39 eV above the valence-band top and 2.54 eV below the conduction-band bottom. It takes more than one electron at once (negative U), and there the charge 0 lies 0.80 eV higher.", "Counting from the valence-band top, the study from r²SCAN's energies, in HSE06's gap of 5.3 eV, has (+1/−1) at 3.38 eV. That puts (+1/−1) 1.87 eV below HSE06's conduction-band bottom.", "At a charge of +1, it has 1 O at 0.98 Å. At a charge of −1, it has 5 K at 2.40 to 2.69 Å and 2 O at 2.90 Å."]}, "run_times": {"this_property": ["Our DFT code, r²SCAN DFPT permittivity and Born charges with their ground state (30 atoms, 24 k-points, further k-points of its own for the field's response): 2.4 min on 4 vCPUs (Intel Xeon Platinum 8259CL).", "Our DFT code, RPA@r²SCAN dielectric matrix at one q-point with its ground state (30 atoms, 2 k-points, 2,121 empty bands, 100 eV screening cutoff): 1.8 min on 16 vCPUs (AMD EPYC).", "Our DFT code, DD-RSH-CAM single point (30 atoms, 12 k-points): 96 s on 16 vCPUs (Intel Xeon 6975P-C).", "Our DFT code, r²SCAN single point (30 atoms, 24 k-points): 13 s on 4 vCPUs (AMD EPYC).", "Our DFT code, HSE06 single point (30 atoms, 12 k-points): 91 s on 16 vCPUs (AMD EPYC).", "Our DFT code, r²SCAN single point with band energies (30 atoms, 40 k-points, bands at 4 k-points): 10 s on 16 vCPUs (AMD EPYC).", "Our DFT code, r²SCAN DFPT Γ-point phonons, permittivity and Born charges with their ground state (30 atoms, 24 k-points, further k-points of its own for the field's response): 84 s on 16 vCPUs (AMD EPYC).", "pydefect, finite-size charge corrections, 13 runs: 2 to 3 s each on 4 vCPUs, summing to 27 s.", "Its runs, timed or not, include those on the perfect crystal, and the semilocal search for the defect's structures."]}}